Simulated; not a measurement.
{"formula": "Zr2AgZn2", "space_group": "P4/mbm", "property": "electric field gradients and quadrupole couplings", "method": {"name": "r²SCAN", "program": "dft", "known_error": "In our tests on 74 crystals, 83 quadrupole couplings of various elements lay typically 10% from the measured ones, and within 25% four times in five, though small ones can be far off."}, "notes": ["The gradients are for atoms at rest. Vzz is the tensor's principal value of largest size. A coupling is the size of eQVzz/h, for the isotope's tabulated quadrupole moment Q (Stone, IAEA, INDC(NDS)-0833, 2021)."], "caution": "Some of these results are doubtful; see the notes after them.", "structure": {"cell": {"a": 6.764, "c": 4.006}, "sites": [["Zr", "4g", 0.1693, 0.6693, 0], ["Ag", "2b", 0, 0, 0.5], ["Zn", "4h", 0.3695, 0.8695, 0.5]], "relaxed_in": "r²SCAN", "starting_structure": "a calculated one from the Alexandria database"}, "values": {"sites": {"Zr": {"Vzz_1e21_V_per_m2": -8.64, "asymmetry": 0.56, "isotope": "91Zr", "quadrupole_coupling_size_MHz": 36.8, "highest_NQR_line_MHz": 10.5}, "Ag": {"Vzz_1e21_V_per_m2": 5.12, "asymmetry": 0.0}, "Zn": {"Vzz_1e21_V_per_m2": -2.64, "asymmetry": 0.72, "Vzz_axis": "along c", "isotope": "67Zn", "quadrupole_coupling_size_MHz": 7.79, "highest_NQR_line_MHz": 2.16}}}, "ground_state": {"method": "r²SCAN", "program": "dft", "energy_above_hull_meV_per_atom": 38, "magnetic_order": "none"}, "notes_on_the_results": {"notes": ["At Zr and Ag, a coarser mesh of k-points may change the gradient by up to a quarter, or by 0.04 × 10²¹ V/m² where it is small."]}, "run_times": {"this_property": ["r²SCAN single point with electric field gradients (10 atoms, 2,106 k-points): 17 s on 16 vCPUs (Intel Xeon).", "r²SCAN single point with electric field gradients (10 atoms, 980 k-points): 48 s on 4 vCPUs (Intel Xeon).", "Together these used 7.7 vCPU-minutes."]}}